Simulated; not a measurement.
{"formula": "Zr3Ni8Au", "space_group": "P3m1", "property": "magnetic ground state among collinear orders", "method": {"name": "r²SCAN", "program": "dft", "known_error": "On metals of V to Ni other than oxides and halides in our tests, it told rightly whether a magnet has a net moment or is an antiferromagnet in 82 of 96, made strong magnets' net moments 14% too large on average, and gave moments to 13 of 22 that have no magnetic order. Its competing phases and elements may have used any of our builds. Put on one zero, their energies agreed within 0.13 meV per atom in nine of ten, but about one magnetic run in fifty ended in another state."}, "notes": ["The moments are spins alone, and a site's is that within a sphere whose radius is about 0.4 of its atom's shortest bond.", "A label such as Ni4 counts that element's sites, in the structure's order.", "The values with spin–orbit coupling rest on a further run, with no atom moved and the spins started along c. All the others leave it out.", "The polarisation is averaged over about 0.1 eV."], "caution": "Some of these results are doubtful; see the notes after them.", "values": {"magnetic_order": "ferromagnetic", "kind_of_order_is_decided_in_this_method": false, "net_moment_μB_per_formula_unit": 0.19, "magnetisation_T": 0.014, "site_moments_μB": {"Ni4": 0.07}, "spin_polarisation_at_fermi_level_percent": 1, "with_spin_orbit": {"net_spin_moment_μB_per_formula_unit": 0.2}, "without_it_on_the_same_k_points": {"net_spin_moment_μB_per_formula_unit": 0.21}, "list_of_orders": [{"order": "parallel spins", "energy_meV_per_magnetic_atom": 0}, {"order": "no moments", "energy_meV_per_magnetic_atom": 0.4}]}, "structure": {"cell": {"a": 4.836, "c": 7.953}, "sites": [["Zr", "1a", 0, 0, 0], ["Zr", "1a", 0, 0, 0.3871], ["Zr", "1b", "1/3", "2/3", 0.5545], ["Ni", "1c", "2/3", "1/3", 0.4519], ["Ni", "1c", "2/3", "1/3", 0.9588], ["Ni", "3d", 0.4983, 0.5017, 0.211], ["Ni", "3d", 0.8333, 0.1667, 0.7047], ["Au", "1b", "1/3", "2/3", 0.9109]], "relaxed_in": "r²SCAN", "starting_structure": "a calculated one from the Alexandria database"}, "ground_state": {"method": "r²SCAN", "program": "dft", "energy_above_hull_meV_per_atom": 31}, "notes_on_the_results": {"notes": ["By their coarse meshes of k-points, the list's energies can be several meV off.", "The magnetic order is undecided, since the lowest states are too close to rank with confidence. The values are for one of them. DFT often gives a metal weak moments that the real one lacks, so this one's may not be real.", "This is the lowest state found from eight collinear starts. The list's distances and energies, per magnetic atom, are from rougher runs with fewer k-points, on the structure relaxed from parallel spins. With the full k-points, and relaxed only where that promised a gain, the best other state lies 0.4 meV per magnetic atom higher. The atoms that count as magnetic here are 3/8 of the Ni."]}}